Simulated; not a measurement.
{"formula": "Zr2AlGe", "space_group": "P2_1/m", "property": "electric field gradients and quadrupole couplings", "method": {"name": "r²SCAN", "program": "dft", "known_error": "In our tests on 74 crystals, 83 quadrupole couplings of various elements lay typically 10% from the measured ones, and within 25% four times in five, though small ones can be far off."}, "notes": ["The gradients are for atoms at rest. Vzz is the tensor's principal value of largest size. A coupling is the size of eQVzz/h, for the isotope's tabulated quadrupole moment Q (Stone, IAEA, INDC(NDS)-0833, 2021). A site's number counts its element's sites in the structure's order."], "caution": "Some of these results are doubtful; see the notes after them.", "values": {"sites": {"Zr1": {"Vzz_1e21_V_per_m2": -2.63, "asymmetry": 0.55, "isotope": "91Zr", "quadrupole_coupling_size_MHz": 11.2, "highest_NQR_line_MHz": 3.18}, "Zr2": {"Vzz_1e21_V_per_m2": 1.61, "asymmetry": 0.21, "isotope": "91Zr", "quadrupole_coupling_size_MHz": 6.85, "highest_NQR_line_MHz": 2.04}, "Al": {"Vzz_1e21_V_per_m2": -1.44, "asymmetry": 0.97, "isotope": "27Al", "quadrupole_coupling_size_MHz": 5.11, "highest_NQR_line_MHz": 1.36}, "Ge": {"Vzz_1e21_V_per_m2": 1.62, "asymmetry": 0.56, "isotope": "73Ge", "quadrupole_coupling_size_MHz": 7.68, "highest_NQR_line_MHz": 1.25}}}, "structure": {"cell": {"a": 5.472, "b": 3.852, "c": 7.786, "beta": 110.2}, "sites": [["Zr", "2e", 0.2069, 0.25, 0.4251], ["Zr", "2e", 0.7227, 0.25, 0.9317], ["Al", "2e", 0.6219, 0.25, 0.2899], ["Ge", "2e", 0.1335, 0.25, 0.7921]], "relaxed_in": "r²SCAN", "starting_structure": "a calculated one from the Alexandria database"}, "ground_state": {"method": "r²SCAN", "program": "dft", "energy_above_hull_meV_per_atom": 24, "magnetic_order": "none"}, "notes_on_the_results": {"notes": ["By Löwdin's projections, Al's p orbital along the axis of Vzz holds 0.90 electrons, and the two across it 0.77 each on average. These counts move charge from anions to cations, so they compare only between sites with like neighbours, and to about 0.03 electron. In our tests an imbalance of under 0.2 electron followed the gradient poorly.", "At Zr1, Zr2 and Ge, a coarser mesh of k-points may change the gradient by up to a quarter, or by 0.04 × 10²¹ V/m² where it is small.", "Where the asymmetry is near 1, Vzz's sign and axis say little."]}, "run_times": {"this_property": ["r²SCAN single point with electric field gradients, 2 runs (8 atoms): 16 s (1,248 k-points) and 28 s (2,574 k-points) on 16 vCPUs (AMD EPYC).", "r²SCAN single point (8 atoms, 616 k-points): 11 s on 16 vCPUs (AMD EPYC).", "Together these used 15 vCPU-minutes."]}}